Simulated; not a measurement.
{"subject": "A step of wet etching: the Si–N bond of Si(NHSiH₃)₂(OH)–NHSiH₃, attacked in water by HF with HCl, with 3 further water molecules", "context": "The cluster is a free molecule that stands for one site of silicon nitride, with no lattice to hold it. The etchant is met in HF–HCl cleans. Clusters and etchants are crossed systematically, so this needn't be a workable etch, and one step's rate isn't a film's etch rate.", "cluster_smiles": "O[Si:1](N[SiH3])(N[SiH3])[NH:2][SiH3]", "etchant_smiles": "[FH:3].Cl", "numbered_atoms": "1 is the centre, 2 leaves it, and 3 or an atom like it attacks. Protons on N, O, S and halogens are free to move, so the names are of the starting forms.", "total_charge": 0, "method": {"search": "A learned potential (OrbMol-v2), with a correction for the solvent that we fitted to DFT, searched at random for the complexes, intermediates and saddles, with protons passing directly or by way of the other molecules. It kept only paths on which the named etchant breaks the named bond, though a water may bind the centre too, and which leave the cluster's other bonds whole. So an attack by another of the molecules, on another bond or on a capping group may be faster. Most of that search ran on a quicker network that we taught to copy the potential, which then refined the lowest. All structures are closed shells, so no path by way of radicals, or of the solid's own electrons and holes, was searched.", "structures_and_vibrations": "B3LYP-D4 in PySCF, in a C-PCM continuum of water with SMD's radii (but at least 2 Å for metals), then converged the lowest candidates, followed each saddle downhill to both its ends by relaxations in short steps, and gave the vibrations, by differences of its forces. Its basis is def2-SVP on H to F, and def2-TZVP on heavier atoms without the main groups' f functions, with diffuse functions on N, chalcogens and halogens. Every structure, vibration and energy here is from DFT or beyond. ", "energies": "Final energies are single points by PySCF, in the def2-TZVPD basis with density fitting, in SMD's continuum of water at 25 °C, with SMD18's radii for Br and I and at least 2 Å for each metal. Elements past Kr have def2's scalar-relativistic core potentials, and there is no other relativity, no spin–orbit coupling and no counterpoise correction. The second continuum is C-PCM, with 1.2 times the van der Waals radii (1.32 Å for H, and at least 2.4 Å for metals) and no surface tensions. The values in a vacuum are on the same structures. There most ions with two or more negative charges don't bind their last electrons, which only the basis holds in. CCSD(T) is a composite estimate of its basis limit in a vacuum, with ωB97M-V's solvation energy added: Hartree–Fock in quadruple zeta, MP2's correlation extrapolated from triple and quadruple zeta (both by PySCF), and Psi4's DLPNO-CCSD(T) less its local MP2 in triple zeta, with its normal cut-offs, but for a tight one on pairs and looser ones on triples. The bases are jun-cc-pV(n+d)Z for H, B to F and Al to Cl, cc-pwCVnZ for the d block, and aug-cc-pwCVnZ less its highest diffuse shell for the heavier p block, with core potentials from Cu on. The d block's outer cores and the heavier p block's d shells are correlated, and other cores are frozen. On 14 small reactions of ours, the local approximation was 0.014 eV (0.6% of their mean size) from canonical CCSD(T) on average, and at most 0.04 eV (3%), and bound every complex a little too weakly.", "charges_and_bond_orders": "Charges, Wiberg's bond orders (both in intrinsic atomic orbitals) and frontier levels are ωB97M-V's in SMD. Atoms are numbered by their lines in that point's own structure, and angles are in degrees.", "free_energies": "A free energy adds to each method's energy the zero-point and thermal terms of a rigid rotor and harmonic oscillator, with Grimme's free-rotor entropy for soft modes, at 1 mol/L. Each state is the lowest arrangement that was found for it, with no symmetry number or entropy of conformers, so values are for one bond. Changes of conformer and of hydrogen bonds, the moves of protons away from an intermediate's centre or within the reactants' and products' complexes, and a metal's uptake of water are all taken to be fast.", "barriers_and_rates": "The barrier is the largest rise in free energy along the path, from the separate reactants, their complex, or any intermediate that is reached before that rise's top. B3LYP-D4, with estimated thermal terms, judges which minima off the path are so reached. But where such a minimum seemed deep enough to raise the barrier, and its way in lay within about 30 kJ/mol of that top, ωB97M-V at 25 °C settles it for all methods. Every method's barrier is along the path that is lowest by ωB97M-V, which needn't be its own lowest. Rates are Eyring's, with no tunnelling or recrossing. The continuum is that of pure water at 25 °C at every temperature, which is a rough stand-in for a hot or concentrated bath, and its own entropy is counted in the energy. Bringing molecules together costs a gas's entropy here, so a barrier from the separate reactants probably grows too fast with temperature, by roughly 15 kJ/mol in 100 K, and these rates give no reliable activation energy."}, "known_errors": "These calculations missed their check against measurements, in every method. On 31 measured rates of molecules in water, ωB97M-V's barriers are 13 kJ/mol (17%) off on average, which is over a hundredfold in rate. It orders 49 of 53 clearly different pairs of molecules' rates rightly, but its differences are about as far off as the measured ones are large. Against 19 etch rates of Si, Ge and their compounds, each taken as one site's barrier, it's 27 kJ/mol (30%) off, and orders only 16 of 21 clear pairs rightly, so it doesn't predict selectivities. Its 22 activation energies are 30 kJ/mol (51%) too low on average. No molecule tested an oxidation, fluoride's attack on Si, or any bond of Si or Ge but Si–O, and nothing tested HfO₂, ZrO₂, a low-k film or any III–V compound but AlN. For Si–N bonds, ωB97M-V's barriers are 38 kJ/mol (40%) too low on average against six etch rates of silicon nitride, and they wrongly make it faster than silica in dilute HF. In our own tests, three new searches in place of the one, with an earlier and less thorough way of following them up, moved 102 barriers by 4 kJ/mol (6%) on average, 13 of them by over 10, and by at most 26. Converging and vibrating the structures again in a triple-zeta basis on every atom moved 21 smaller cases' barriers by 1.2 kJ/mol (1.4%) on average, and by at most 4. The forces leave out the grid's response. Adding it, on a finer grid, moved 34 structures' free energies by 0.3 kJ/mol on average (0.4% of a typical barrier), and by at most 3.", "separate_reactants": {"about": "The zero of every level is the cluster alone at 1 mol/L, and the etchant together with its waters at 1 mol/L, each in the continuum. That leaves out the coming together of Cl⁻, H₃O⁺ and HF from a dilute bath, whose free energy is +45 kJ/mol by ωB97M-V at 1 mol/L, from three waters round each.", "cluster": {"centre": "Si2", "centre's_charge": 1.81, "centre's_neighbours": [{"atoms": "Si2–N7", "group": "NH(Si), which leaves", "length_ang": 1.717, "bond_order": 0.75, "charge": -1.2, "hydrogen_bonds_accepted": 0}, {"atoms": "Si2–O1", "group": "OH", "length_ang": 1.654, "bond_order": 0.74, "charge": -0.91, "hydrogen_bonds_accepted": 0, "angle_from_the_leaving_atom": 113}, {"atoms": "Si2–N3", "group": "NH(Si)", "length_ang": 1.715, "bond_order": 0.76, "charge": -1.2, "hydrogen_bonds_accepted": 0, "angle_from_the_leaving_atom": 108}, {"atoms": "Si2–N5", "group": "NH(Si)", "length_ang": 1.712, "bond_order": 0.77, "charge": -1.2, "hydrogen_bonds_accepted": 0, "angle_from_the_leaving_atom": 109}], "highest_filled_eV": -9.811, "lowest_empty_eV": 0.802}, "etchant_with_its_waters": {"molecules": "Cl⁻ + HF + H₃O⁺ + 2 H₂O", "highest_filled_eV": -9.801, "imaginary_modes_counted_as_real_per_cm": ["38i"]}}, "mechanism": "associative: the centre takes a new group, and the bond breaks afterwards", "lowest_path_found": [{"point": "the reactants' complex", "molecules": "Si₄H₁₄N₃O⁺ + HF + Cl⁻ + 3 H₂O", "free_energy_at_25_C_kJ_per_mol": {"ωB97M-V": -2.7, "PBE0-D3(BJ)": -3.9, "r²SCAN-D4": -1.2, "LC-ωPBE-D3(BJ)": -1.4, "ωB97M-V in C-PCM": -7.8}, "energy_without_thermal_terms_by_ωB97M-V_kJ_per_mol": -70.1, "centre": "Si2", "centre's_charge": 1.81, "centre's_neighbours": [{"atoms": "Si2–N7", "group": "NH₂(Si), which leaves", "length_ang": 1.837, "bond_order": 0.54, "charge": -0.97, "hydrogen_bonds_accepted": 0}, {"atoms": "Si2–O1", "group": "OH", "length_ang": 1.619, "bond_order": 0.82, "charge": -0.91, "hydrogen_bonds_accepted": 0, "angle_from_the_leaving_atom": 105}, {"atoms": "Si2–N3", "group": "NH(Si)", "length_ang": 1.695, "bond_order": 0.82, "charge": -1.19, "hydrogen_bonds_accepted": 0, "angle_from_the_leaving_atom": 105}, {"atoms": "Si2–N5", "group": "NH(Si)", "length_ang": 1.695, "bond_order": 0.81, "charge": -1.19, "hydrogen_bonds_accepted": 0, "angle_from_the_leaving_atom": 108}]}, {"point": "saddle 1", "what": "Between the two ends of its descents, Si2–F9 forms, H27 moves from F9 to O12 and H32 moves from O12 to O11.", "unstable_mode_per_cm": "65i", "that_mode_mostly_changes": ["Si2–F9", "F9–H27"], "free_energy_at_25_C_kJ_per_mol": {"ωB97M-V": 24.7, "PBE0-D3(BJ)": 36.4, "r²SCAN-D4": 30.5, "LC-ωPBE-D3(BJ)": 30.9, "ωB97M-V in C-PCM": 36.2}, "energy_without_thermal_terms_by_ωB97M-V_kJ_per_mol": -56.1, "centre": "Si2", "centre's_charge": 1.8, "centre's_neighbours": [{"atoms": "Si2–N7", "group": "NH(Si), which leaves", "length_ang": 1.7, "bond_order": 0.82, "charge": -1.18, "hydrogen_bonds_accepted": 0}, {"atoms": "Si2–O1", "group": "OH", "length_ang": 1.654, "bond_order": 0.75, "charge": -0.92, "hydrogen_bonds_accepted": 0, "angle_from_the_leaving_atom": 107}, {"atoms": "Si2–N3", "group": "NH₂(Si)", "length_ang": 1.852, "bond_order": 0.52, "charge": -0.94, "hydrogen_bonds_accepted": 0, "angle_from_the_leaving_atom": 110}, {"atoms": "Si2–N5", "group": "NH(Si)", "length_ang": 1.7, "bond_order": 0.81, "charge": -1.18, "hydrogen_bonds_accepted": 0, "angle_from_the_leaving_atom": 124}, {"atoms": "Si2–F9", "group": "F", "length_ang": 2.451, "bond_order": 0.1, "charge": -0.59, "hydrogen_bonds_accepted": 1, "angle_from_the_leaving_atom": 77}], "other_changing_bonds": [{"atoms": "F9–H27", "length_ang": 1.227, "bond_order": 0.33}, {"atoms": "O11–H32", "length_ang": 1.545, "bond_order": 0.18}, {"atoms": "O12–H27", "length_ang": 1.13, "bond_order": 0.5}, {"atoms": "O12–H32", "length_ang": 1.026, "bond_order": 0.65}]}, {"point": "intermediate 1", "what": "an adduct", "molecules": "Si₄H₁₄N₃OF + Cl⁻ + H₃O⁺ + 2 H₂O", "free_energy_at_25_C_kJ_per_mol": {"ωB97M-V": -14.8, "PBE0-D3(BJ)": -9.0, "r²SCAN-D4": -15.7, "LC-ωPBE-D3(BJ)": -9.5, "ωB97M-V in C-PCM": -13.2}, "energy_without_thermal_terms_by_ωB97M-V_kJ_per_mol": -106.5, "note": "It's the same molecule as intermediate 2, but for its conformer and any protons away from the centre, with a like group named as the one that leaves. So no saddle need be crossed between them.", "centre": "Si2", "centre's_charge": 1.8, "centre's_neighbours": [{"atoms": "Si2–N7", "group": "NH(Si), which leaves", "length_ang": 1.77, "bond_order": 0.69, "charge": -1.14, "hydrogen_bonds_accepted": 1}, {"atoms": "Si2–O1", "group": "OH", "length_ang": 1.684, "bond_order": 0.68, "charge": -0.87, "hydrogen_bonds_accepted": 1, "angle_from_the_leaving_atom": 119}, {"atoms": "Si2–N3", "group": "NH(Si)", "length_ang": 1.725, "bond_order": 0.78, "charge": -1.18, "hydrogen_bonds_accepted": 0, "angle_from_the_leaving_atom": 120}, {"atoms": "Si2–N5", "group": "NH₂(Si)", "length_ang": 2.0, "bond_order": 0.43, "charge": -0.94, "hydrogen_bonds_accepted": 0, "angle_from_the_leaving_atom": 90}, {"atoms": "Si2–F9", "group": "F", "length_ang": 1.724, "bond_order": 0.47, "charge": -0.62, "hydrogen_bonds_accepted": 0, "angle_from_the_leaving_atom": 91}]}, {"point": "intermediate 2", "what": "an adduct", "molecules": "Si₄H₁₄N₃OF + Cl⁻ + H₃O⁺ + 2 H₂O", "free_energy_at_25_C_kJ_per_mol": {"ωB97M-V": -13.8, "PBE0-D3(BJ)": -9.7, "r²SCAN-D4": -14.2, "LC-ωPBE-D3(BJ)": -9.8, "ωB97M-V in C-PCM": -7.7}, "energy_without_thermal_terms_by_ωB97M-V_kJ_per_mol": -103.6, "note": "It's the same molecule as intermediate 1, but for its conformer and any protons away from the centre, with a like group named as the one that leaves. So no saddle need be crossed between them.", "centre": "Si2", "centre's_charge": 1.79, "centre's_neighbours": [{"atoms": "Si2–N7", "group": "NH₂(Si), which leaves", "length_ang": 2.006, "bond_order": 0.42, "charge": -0.93, "hydrogen_bonds_accepted": 0}, {"atoms": "Si2–O1", "group": "OH", "length_ang": 1.689, "bond_order": 0.68, "charge": -0.87, "hydrogen_bonds_accepted": 1, "angle_from_the_leaving_atom": 85}, {"atoms": "Si2–N3", "group": "NH(Si)", "length_ang": 1.725, "bond_order": 0.78, "charge": -1.17, "hydrogen_bonds_accepted": 0, "angle_from_the_leaving_atom": 91}, {"atoms": "Si2–N5", "group": "NH(Si)", "length_ang": 1.765, "bond_order": 0.69, "charge": -1.15, "hydrogen_bonds_accepted": 1, "angle_from_the_leaving_atom": 90}, {"atoms": "Si2–F9", "group": "F", "length_ang": 1.724, "bond_order": 0.47, "charge": -0.62, "hydrogen_bonds_accepted": 0, "angle_from_the_leaving_atom": 176}]}, {"point": "saddle 2", "what": "Between the two ends of its descents, H19 moves from O11 to N5.", "unstable_mode_per_cm": "835i", "that_mode_mostly_changes": ["N5–H19", "O11–H19"], "free_energy_at_25_C_kJ_per_mol": {"ωB97M-V": -16.5, "PBE0-D3(BJ)": -14.4, "r²SCAN-D4": -19.6, "LC-ωPBE-D3(BJ)": -14.5, "ωB97M-V in C-PCM": -14.0}, "energy_without_thermal_terms_by_ωB97M-V_kJ_per_mol": -99.0, "note": "By ωB97M-V, with the thermal terms, it lies under a neighbouring minimum, and so is no barrier from that side.", "centre": "Si2", "centre's_charge": 1.8, "centre's_neighbours": [{"atoms": "Si2–N7", "group": "NH₂(Si), which leaves", "length_ang": 1.997, "bond_order": 0.43, "charge": -0.94, "hydrogen_bonds_accepted": 0}, {"atoms": "Si2–O1", "group": "OH", "length_ang": 1.681, "bond_order": 0.7, "charge": -0.87, "hydrogen_bonds_accepted": 1, "angle_from_the_leaving_atom": 85}, {"atoms": "Si2–N3", "group": "NH(Si)", "length_ang": 1.719, "bond_order": 0.79, "charge": -1.17, "hydrogen_bonds_accepted": 0, "angle_from_the_leaving_atom": 91}, {"atoms": "Si2–N5", "group": "NH(Si)", "length_ang": 1.794, "bond_order": 0.63, "charge": -1.09, "hydrogen_bonds_accepted": 1, "angle_from_the_leaving_atom": 89}, {"atoms": "Si2–F9", "group": "F", "length_ang": 1.719, "bond_order": 0.48, "charge": -0.61, "hydrogen_bonds_accepted": 0, "angle_from_the_leaving_atom": 176}], "other_changing_bonds": [{"atoms": "N5–H19", "length_ang": 1.36, "bond_order": 0.37}, {"atoms": "O11–H19", "length_ang": 1.173, "bond_order": 0.47}]}, {"point": "intermediate 3", "what": "an adduct", "molecules": "Si₄H₁₅N₃OF⁺ + Cl⁻ + 3 H₂O", "free_energy_at_25_C_kJ_per_mol": {"ωB97M-V": -38.8, "PBE0-D3(BJ)": -28.6, "r²SCAN-D4": -30.8, "LC-ωPBE-D3(BJ)": -32.9, "ωB97M-V in C-PCM": -45.8}, "energy_without_thermal_terms_by_ωB97M-V_kJ_per_mol": -123.5, "centre": "Si2", "centre's_charge": 1.81, "centre's_neighbours": [{"atoms": "Si2–N7", "group": "NH₂(Si), which leaves", "length_ang": 1.856, "bond_order": 0.54, "charge": -0.97, "hydrogen_bonds_accepted": 0}, {"atoms": "Si2–O1", "group": "OH", "length_ang": 1.661, "bond_order": 0.74, "charge": -0.89, "hydrogen_bonds_accepted": 0, "angle_from_the_leaving_atom": 114}, {"atoms": "Si2–N3", "group": "NH(Si)", "length_ang": 1.713, "bond_order": 0.81, "charge": -1.17, "hydrogen_bonds_accepted": 0, "angle_from_the_leaving_atom": 117}, {"atoms": "Si2–N5", "group": "NH₂(Si)", "length_ang": 1.954, "bond_order": 0.46, "charge": -0.95, "hydrogen_bonds_accepted": 0, "angle_from_the_leaving_atom": 89}, {"atoms": "Si2–F9", "group": "F", "length_ang": 1.717, "bond_order": 0.48, "charge": -0.61, "hydrogen_bonds_accepted": 0, "angle_from_the_leaving_atom": 89}]}, {"point": "saddle 3", "what": "Between the two ends of its descents, Si2–N7 breaks.", "unstable_mode_per_cm": "110i", "that_mode_mostly_changes": ["Si2–N7"], "free_energy_at_25_C_kJ_per_mol": {"ωB97M-V": -31.7, "PBE0-D3(BJ)": -21.4, "r²SCAN-D4": -24.3, "LC-ωPBE-D3(BJ)": -22.4, "ωB97M-V in C-PCM": -33.4}, "energy_without_thermal_terms_by_ωB97M-V_kJ_per_mol": -104.1, "centre": "Si2", "centre's_charge": 1.87, "centre's_neighbours": [{"atoms": "Si2–N7", "group": "NH₂(Si), which leaves", "length_ang": 2.589, "bond_order": 0.16, "charge": -0.99, "hydrogen_bonds_accepted": 0}, {"atoms": "Si2–O1", "group": "OH", "length_ang": 1.61, "bond_order": 0.84, "charge": -0.91, "hydrogen_bonds_accepted": 0, "angle_from_the_leaving_atom": 83}, {"atoms": "Si2–N3", "group": "NH₂(Si)", "length_ang": 1.817, "bond_order": 0.57, "charge": -0.97, "hydrogen_bonds_accepted": 0, "angle_from_the_leaving_atom": 80}, {"atoms": "Si2–N5", "group": "NH(Si)", "length_ang": 1.694, "bond_order": 0.83, "charge": -1.18, "hydrogen_bonds_accepted": 0, "angle_from_the_leaving_atom": 82}, {"atoms": "Si2–F9", "group": "F", "length_ang": 1.645, "bond_order": 0.56, "charge": -0.6, "hydrogen_bonds_accepted": 0, "angle_from_the_leaving_atom": 175}]}, {"point": "the products' complex", "molecules": "Si₃H₉N₂OF + SiH₆N⁺ + Cl⁻ + 3 H₂O", "free_energy_at_25_C_kJ_per_mol": {"ωB97M-V": -67.3, "PBE0-D3(BJ)": -63.0, "r²SCAN-D4": -65.2, "LC-ωPBE-D3(BJ)": -58.9, "ωB97M-V in C-PCM": -72.0}, "energy_without_thermal_terms_by_ωB97M-V_kJ_per_mol": -141.8, "centre": "Si2", "centre's_charge": 1.9, "centre's_neighbours": [{"atoms": "Si2–N7", "group": "NH₃(Si), which leaves", "length_ang": 3.964, "bond_order": 0, "charge": -0.78, "hydrogen_bonds_accepted": 0}, {"atoms": "Si2–O1", "group": "OH", "length_ang": 1.626, "bond_order": 0.77, "charge": -0.91, "hydrogen_bonds_accepted": 1}, {"atoms": "Si2–N3", "group": "NH(Si)", "length_ang": 1.717, "bond_order": 0.77, "charge": -1.2, "hydrogen_bonds_accepted": 1}, {"atoms": "Si2–N5", "group": "NH(Si)", "length_ang": 1.698, "bond_order": 0.8, "charge": -1.2, "hydrogen_bonds_accepted": 0}, {"atoms": "Si2–F9", "group": "F", "length_ang": 1.62, "bond_order": 0.62, "charge": -0.58, "hydrogen_bonds_accepted": 0}]}], "barrier": {"at_25_C_kJ_per_mol": {"ωB97M-V": 27.4, "PBE0-D3(BJ)": 40.3, "r²SCAN-D4": 31.7, "LC-ωPBE-D3(BJ)": 32.4, "ωB97M-V in C-PCM": 44.0}, "range_over_the_methods_kJ_per_mol": 16.6, "that_range_as_percent_of_ωB97M-V's_barrier": 61, "by_ωB97M-V_it_runs": "from the reactants' complex to saddle 1", "its_parts_by_ωB97M-V_kJ_per_mol": {"energy_in_a_vacuum": 69.0, "the_continuum": -55.0, "zero_point_energy": 5.9, "thermal_enthalpy": -4.5, "minus_T_times_entropy": 12.1}, "the_same_rise_by_the_structures'_B3LYP-D4_kJ_per_mol": 43.1}, "rates": [{"celsius": 25, "barrier_by_ωB97M-V_kJ_per_mol": 27.4, "log10_of_the_rate_per_second_with_1_mol_per_L_of_etchant_with_its_parts_together": {"ωB97M-V": 8.0, "PBE0-D3(BJ)": 5.7, "r²SCAN-D4": 7.2, "LC-ωPBE-D3(BJ)": 7.1, "ωB97M-V in C-PCM": 5.1}}, {"celsius": 80, "barrier_by_ωB97M-V_kJ_per_mol": 36.1, "log10_of_the_rate_per_second_with_1_mol_per_L_of_etchant_with_its_parts_together": {"ωB97M-V": 7.5, "PBE0-D3(BJ)": 5.8, "r²SCAN-D4": 6.7, "LC-ωPBE-D3(BJ)": 6.6, "ωB97M-V in C-PCM": 5.8}}], "another_path": {"mechanism": "associative: the centre takes a new group, and the bond breaks afterwards", "points": ["the reactants' complex", {"point": "saddle 4", "what": "Between the two ends of its descents, Si2–F9 forms and H27 moves from F9 to O12.", "unstable_mode_per_cm": "97i", "that_mode_mostly_changes": ["Si2–F9", "F9–H27"], "free_energy_at_25_C_kJ_per_mol": {"ωB97M-V": 25.1, "PBE0-D3(BJ)": 36.7, "r²SCAN-D4": 30.6, "LC-ωPBE-D3(BJ)": 33.1, "ωB97M-V in C-PCM": 21.8}, "energy_without_thermal_terms_by_ωB97M-V_kJ_per_mol": -45.3, "centre": "Si2", "centre's_charge": 1.81, "centre's_neighbours": [{"atoms": "Si2–N7", "group": "NH₂(Si), which leaves", "length_ang": 1.833, "bond_order": 0.55, "charge": -0.95, "hydrogen_bonds_accepted": 0}, {"atoms": "Si2–O1", "group": "OH", "length_ang": 1.662, "bond_order": 0.71, "charge": -0.9, "hydrogen_bonds_accepted": 0, "angle_from_the_leaving_atom": 96}, {"atoms": "Si2–N3", "group": "NH(Si)", "length_ang": 1.7, "bond_order": 0.82, "charge": -1.18, "hydrogen_bonds_accepted": 0, "angle_from_the_leaving_atom": 112}, {"atoms": "Si2–N5", "group": "NH(Si)", "length_ang": 1.699, "bond_order": 0.81, "charge": -1.19, "hydrogen_bonds_accepted": 0, "angle_from_the_leaving_atom": 112}, {"atoms": "Si2–F9", "group": "F", "length_ang": 2.47, "bond_order": 0.11, "charge": -0.63, "hydrogen_bonds_accepted": 1, "angle_from_the_leaving_atom": 78}], "other_changing_bonds": [{"atoms": "F9–H27", "length_ang": 1.232, "bond_order": 0.33}, {"atoms": "O12–H27", "length_ang": 1.127, "bond_order": 0.5}]}, "intermediate 2", "saddle 2", "intermediate 3", "saddle 3", "the products' complex"], "barrier_at_25_C_kJ_per_mol": {"ωB97M-V": 27.8, "PBE0-D3(BJ)": 40.5, "r²SCAN-D4": 31.8, "LC-ωPBE-D3(BJ)": 34.6, "ωB97M-V in C-PCM": 29.6}}, "net_reaction": {"about": "That bond's reaction with the neutral reagent, between separate molecules in the continuum with no explicit water, each at 1 mol/L but for water, which is pure. Against eight measured equilibria, ωB97M-V's net reactions are 28 kJ/mol (109%) too favourable for the four in which HF replaces a borate's OH, and 6 (47%) off on average for the rest. Against the NBS tables (Wagman et al., J. Phys. Chem. Ref. Data 11, Suppl. 2, 1982), ωB97M-V in SMD hydrates a lone HF 14 kJ/mol (43%) too weakly, and a water 4 kJ/mol (16%) too strongly, which by itself makes the side with HF too high.", "smiles": "F + O[Si](N[SiH3])(N[SiH3])N[SiH3] >> N[SiH3] + O[Si](F)(N[SiH3])N[SiH3]", "free_energy_at_25_C_kJ_per_mol": {"ωB97M-V": -74.9, "PBE0-D3(BJ)": -68.6, "r²SCAN-D4": -79.8, "LC-ωPBE-D3(BJ)": -66.6, "CCSD(T)": -74.7, "ωB97M-V in C-PCM": -76.6}, "energy_without_thermal_terms_by_ωB97M-V_kJ_per_mol": -65.8}, "other_saddles_or_held_points": {"about": "These are the structures' own B3LYP-D4 energies, with no thermal terms, above the reactants' complex. None is on the paths above.", "list": [{"between": ["intermediate 3", "intermediate 1"], "is_a_saddle": true, "energy_kJ_per_mol": -9.6, "changing_bonds_ang": ["N–H 1.34", "O–H 1.18"]}, {"between": ["intermediate 2", "an adduct"], "is_a_saddle": true, "energy_kJ_per_mol": 7.3, "changing_bonds_ang": ["O–H 1.19", "O–H 1.22"]}, {"between": ["the products' complex", "intermediate 2"], "is_a_saddle": true, "energy_kJ_per_mol": 9.3, "changing_bonds_ang": ["Si–N 2.69"]}, {"between": ["the reactants' complex", "an adduct"], "is_a_saddle": true, "energy_kJ_per_mol": 54.4, "changing_bonds_ang": ["Si–F 2.33", "F–H 1.27", "O–H 1.11"]}]}, "starts_in_the_search": 10009, "series": ["Si(OH)–NHSiH₃, with NHSiH₃ or OSiH₃ on the centre, in which what changes is the number of OSiH₃ groups on the centre", "Si(OH)–NHSiH₃, with OH or NHSiH₃ on the centre, in which what changes is the number of NHSiH₃ groups on the centre", "Si(NHSiH₃)₂(OH)–NHSiH₃ with each etchant"], "structures_ang": {"the separate cluster": ["O -1.642 1.956 1.097", "Si -0.668 0.777 0.466", "N 0.678 0.468 1.483", "Si 1.317 -1.089 1.892", "N -0.124 1.355 -1.051", "Si 1.510 1.366 -1.620", "N -1.495 -0.709 0.227", "Si -1.572 -1.609 -1.249", "H -2.091 1.777 1.937", "H 1.152 1.270 1.901", "H 2.598 -0.873 2.610", "H 1.571 -1.911 0.683", "H 0.411 -1.870 2.775", "H -0.816 1.770 -1.677", "H 2.138 0.027 -1.495", "H 1.485 1.760 -3.050", "H 2.373 2.328 -0.883", "H -2.014 -1.101 1.014", "H -2.256 -2.893 -0.956", "H -2.333 -0.905 -2.315", "H -0.219 -1.894 -1.790"], "the reactants' complex": ["O 1.795 0.577 0.300", "Si 1.028 -0.495 -0.640", "N 1.777 -2.013 -0.705", "Si 2.581 -2.786 -2.043", "N 0.718 0.086 -2.202", "Si 0.791 1.703 -2.840", "N -0.580 -0.792 0.198", "Si -1.581 -2.196 -0.389", "F -0.022 -1.043 2.912", "Cl -2.233 1.890 -0.190", "O 0.363 2.572 1.376", "O -0.573 1.178 3.525", "O -3.140 1.330 2.764", "H 1.322 1.360 0.692", "H 1.879 -2.502 0.188", "H 1.701 -2.775 -3.236", "H 2.869 -4.181 -1.637", "H 3.854 -2.113 -2.408", "H 0.361 -0.606 -2.866", "H -0.500 2.072 -3.469", "H 1.848 1.814 -3.879", "H 1.102 2.632 -1.733", "H -1.153 0.089 0.115", "H -2.969 -1.922 0.029", "H -1.442 -2.232 -1.857", "H -1.033 -3.402 0.257", "H -0.406 -0.906 1.225", "H -0.468 2.556 0.839", "H -0.149 1.763 2.846", "H 0.690 3.485 1.346", "H -1.551 1.264 3.341", "H -0.260 -0.038 3.212", "H -2.969 1.548 1.817", "H -3.651 2.080 3.107"], "saddle 1": ["O -2.095 0.506 2.121", "Si -1.394 0.487 0.623", "N 0.380 0.279 1.112", "Si 1.361 1.787 1.402", "N -1.676 2.063 0.053", "Si -1.498 2.837 -1.492", "N -1.947 -0.914 -0.165", "Si -1.642 -1.659 -1.703", "F -0.205 0.537 -1.520", "Cl -0.268 -1.622 3.566", "O 2.793 -1.654 -0.217", "O 2.016 -0.036 -2.057", "O 0.903 -3.139 1.036", "H -1.772 -0.188 2.736", "H 0.866 -0.313 0.428", "H 1.557 2.447 0.103", "H 2.638 1.327 1.983", "H 0.590 2.604 2.356", "H -2.154 2.642 0.745", "H -0.107 3.197 -1.850", "H -2.127 2.096 -2.609", "H -2.244 4.119 -1.343", "H -2.616 -1.432 0.408", "H -2.081 -0.861 -2.871", "H -2.483 -2.889 -1.681", "H -0.243 -2.104 -1.903", "H 0.955 0.265 -1.813", "H 0.364 -0.304 1.986", "H 2.113 -2.203 0.259", "H 3.312 -1.220 0.478", "H 2.580 0.756 -2.018", "H 2.342 -0.677 -1.325", "H 0.538 -2.730 1.855", "H 1.242 -4.002 1.318"], "intermediate 1": ["O -0.461 0.513 1.290", "Si -0.019 -0.833 0.379", "N -0.719 -2.382 0.668", "Si -0.162 -3.578 1.789", "N -1.542 -0.311 -0.808", "Si -3.140 0.032 -0.034", "N 1.115 -0.616 -0.962", "Si 2.725 -1.324 -0.912", "F 1.283 -1.176 1.455", "Cl -1.336 2.615 -2.399", "O -0.867 3.202 0.723", "O 1.474 1.962 -1.597", "O 1.782 3.494 0.387", "H 0.051 0.608 2.107", "H -1.549 -2.658 0.148", "H -0.124 -3.084 3.189", "H 1.185 -4.114 1.466", "H -1.130 -4.705 1.724", "H -1.657 -1.032 -1.532", "H -3.340 -0.929 1.067", "H -4.174 -0.160 -1.075", "H -3.135 1.424 0.442", "H 0.688 -0.761 -1.881", "H 3.609 -0.536 -0.024", "H 2.734 -2.744 -0.491", "H 3.252 -1.244 -2.298", "H 0.558 2.232 -1.935", "H -1.293 0.546 -1.341", "H -0.806 2.246 0.951", "H -1.118 3.186 -0.225", "H 1.675 2.567 -0.769", "H 1.369 0.984 -1.275", "H 2.254 3.086 1.129", "H 0.817 3.489 0.642"], "intermediate 2": ["O -1.922 0.615 0.008", "Si -0.739 -0.407 0.647", "N -0.917 -2.122 0.681", "Si -1.639 -3.055 1.951", "N 0.763 0.361 1.165", "Si 1.128 0.647 2.855", "N -0.039 -0.481 -1.231", "Si -0.989 -1.345 -2.493", "F -1.434 -0.266 2.218", "Cl 3.093 -1.084 -0.829", "O 1.078 2.667 -0.199", "O -1.209 2.858 -1.343", "O 2.902 1.850 -1.790", "H -2.590 0.883 0.657", "H -0.464 -2.684 -0.037", "H -1.595 -4.474 1.512", "H -3.057 -2.686 2.188", "H -0.922 -2.958 3.249", "H 0.921 1.832 0.385", "H 2.535 1.123 2.903", "H 1.023 -0.562 3.707", "H 0.252 1.709 3.400", "H 0.934 -0.856 -1.205", "H -2.424 -1.078 -2.289", "H -0.679 -2.782 -2.347", "H -0.545 -0.848 -3.814", "H -1.586 2.036 -0.937", "H 1.586 -0.016 0.671", "H 1.804 2.385 -0.878", "H 0.090 0.494 -1.526", "H 2.621 1.843 -2.719", "H -1.193 2.695 -2.300", "H 3.013 0.893 -1.544", "H 0.200 2.813 -0.715"], "saddle 2": ["O -1.959 0.634 -0.005", "Si -0.775 -0.388 0.611", "N -0.880 -2.103 0.667", "Si -1.531 -3.056 1.963", "N 0.746 0.424 1.108", "Si 1.097 0.700 2.825", "N -0.087 -0.454 -1.263", "Si -1.051 -1.317 -2.519", "F -1.435 -0.256 2.192", "Cl 3.008 -1.173 -0.719", "O 1.083 2.604 -0.131", "O -1.232 2.904 -1.365", "O 2.998 1.774 -1.732", "H -2.619 0.908 0.649", "H -0.439 -2.655 -0.067", "H -1.435 -4.475 1.532", "H -2.958 -2.745 2.230", "H -0.785 -2.912 3.239", "H 0.885 1.614 0.466", "H 2.493 1.199 2.874", "H 1.004 -0.540 3.626", "H 0.190 1.740 3.351", "H 0.882 -0.840 -1.238", "H -2.484 -1.061 -2.290", "H -0.727 -2.752 -2.381", "H -0.625 -0.808 -3.840", "H -1.618 2.088 -0.967", "H 1.554 -0.059 0.670", "H 1.804 2.359 -0.794", "H 0.047 0.521 -1.562", "H 2.753 1.771 -2.670", "H -1.210 2.739 -2.320", "H 3.056 0.818 -1.479", "H 0.248 2.795 -0.661"], "intermediate 3": ["O -0.120 2.710 -0.374", "Si -0.497 1.258 0.340", "N -1.989 0.416 0.361", "Si -3.186 0.458 1.619", "N 0.017 0.440 -1.359", "Si -0.681 1.165 -2.857", "N 0.942 0.420 1.158", "Si 1.570 1.078 2.728", "F -0.872 2.009 1.839", "Cl 3.238 0.439 -1.055", "O 2.497 -2.510 -1.860", "O -0.130 -2.457 -1.184", "O 0.062 -2.217 1.523", "H -0.257 3.494 0.178", "H -2.201 -0.235 -0.392", "H -2.662 -0.003 2.929", "H -4.267 -0.469 1.197", "H -3.776 1.806 1.808", "H -0.169 -0.582 -1.332", "H -2.034 1.671 -2.557", "H -0.749 0.084 -3.865", "H 0.227 2.236 -3.306", "H 0.659 -0.587 1.319", "H 0.611 0.747 3.794", "H 1.799 2.525 2.569", "H 2.851 0.371 2.946", "H 1.750 0.356 0.496", "H 1.053 0.501 -1.442", "H 2.784 -1.591 -1.644", "H 2.696 -2.617 -2.803", "H -0.672 -3.090 -1.677", "H 0.801 -2.571 -1.510", "H 0.749 -2.819 1.846", "H -0.046 -2.437 0.565"], "saddle 3": ["O 0.182 -0.526 1.942", "Si -0.174 0.697 0.957", "N 0.629 0.556 -0.667", "Si 0.009 1.596 -2.031", "N -1.610 1.594 0.992", "Si -1.821 3.231 1.566", "N -1.734 -1.045 -0.154", "Si -2.770 -1.905 0.979", "F 0.818 1.877 1.531", "Cl 0.836 -2.343 -1.984", "O 3.348 1.017 -0.536", "O 0.979 -2.901 1.104", "O 3.854 -1.442 -1.617", "H 0.342 -3.597 1.335", "H 0.651 -0.432 -1.017", "H -1.363 1.149 -2.331", "H 0.059 2.988 -1.551", "H 0.930 1.360 -3.158", "H -2.476 1.146 0.704", "H -1.005 4.192 0.786", "H -3.258 3.548 1.390", "H -1.461 3.371 2.998", "H -2.269 -0.533 -0.862", "H -1.922 -2.791 1.805", "H -3.452 -0.900 1.827", "H -3.802 -2.724 0.293", "H 1.659 0.786 -0.539", "H 0.432 -1.442 1.621", "H 3.701 1.037 0.366", "H 3.624 0.140 -0.907", "H 0.962 -2.858 0.120", "H -1.117 -1.680 -0.677", "H 4.276 -1.398 -2.488", "H 2.942 -1.768 -1.794"], "the products' complex": ["O -0.052 0.541 -0.901", "Si 1.545 0.238 -0.909", "N 2.066 -1.002 0.160", "Si 2.355 -0.792 1.871", "N 2.246 1.743 -0.553", "Si 1.472 3.301 -0.486", "N -1.613 0.805 1.419", "Si -2.984 1.957 1.067", "F 1.942 -0.316 -2.379", "Cl -2.909 -2.011 0.975", "O -0.435 -3.198 -2.546", "O -1.925 -0.972 -1.878", "O -0.042 -3.138 0.171", "H -0.909 -2.787 0.474", "H 2.616 -1.745 -0.280", "H 2.304 -2.117 2.530", "H 1.283 0.086 2.396", "H 3.671 -0.167 2.160", "H 3.240 1.742 -0.320", "H 0.448 3.361 0.588", "H 0.801 3.632 -1.767", "H 2.527 4.303 -0.207", "H -1.112 1.000 2.296", "H -3.493 1.554 -0.255", "H -2.397 3.309 1.067", "H -3.968 1.762 2.147", "H -0.910 0.801 0.642", "H -1.974 -0.183 1.461", "H 0.397 -2.936 -2.970", "H -0.221 -3.263 -1.581", "H -1.450 -1.759 -2.240", "H -2.347 -1.304 -1.054", "H -0.746 -0.067 -1.322", "H 0.572 -2.377 0.222"], "saddle 4": ["O -2.805 0.312 0.362", "Si -1.251 0.744 -0.036", "N -1.238 0.994 -1.717", "Si -0.064 1.636 -2.823", "N -0.859 1.968 1.074", "Si -1.811 2.505 2.418", "N -0.471 -0.854 0.413", "Si -1.526 -2.259 0.891", "F 1.135 1.189 -0.499", "Cl 1.250 -0.939 3.048", "O 3.695 -1.353 1.235", "O 2.745 -0.456 -1.010", "O 0.920 -2.245 -1.770", "H -3.547 0.852 0.055", "H -2.138 0.787 -2.153", "H 0.474 2.960 -2.431", "H -0.827 1.834 -4.089", "H 1.051 0.716 -3.149", "H 0.086 2.343 1.004", "H -2.083 1.421 3.397", "H -3.124 3.047 1.983", "H -1.046 3.580 3.096", "H 0.109 -1.189 -0.379", "H -2.227 -1.911 2.137", "H -2.437 -2.537 -0.234", "H -0.592 -3.385 1.095", "H 1.998 0.347 -0.754", "H 0.201 -0.719 1.213", "H 2.950 -1.224 1.880", "H 4.429 -0.820 1.580", "H 2.190 -1.200 -1.373", "H 3.151 -0.796 -0.143", "H 1.083 -3.193 -1.645", "H 0.581 -2.155 -2.675"]}, "run_times": ["search by a learned potential (OrbMol-v2) plus a model of solvation (34 atoms): 997 s on 32 vCPUs (AMD EPYC).", "convergence of saddles, with the descents to their ends, by B3LYP-D4 in C-PCM water, in PySCF, 8 runs (34 atoms): 487 to 1,274 s each on 16 vCPUs (AMD EPYC, Intel Xeon).", "relaxation of the lowest candidates by B3LYP-D4 in C-PCM water, in PySCF, 6 runs (34 atoms): 446 to 1,087 s each on 16 vCPUs (AMD EPYC, Intel Xeon).", "vibrations by B3LYP-D4 in C-PCM water, in PySCF, 9 runs (34 atoms): 1,085 to 2,396 s each on 32 vCPUs (AMD EPYC, Intel Xeon).", "def2-TZVPD single points in PySCF, in four functionals in SMD water, and in ωB97M-V also in C-PCM and a vacuum, 11 runs (34 atoms): 771 to 1,524 s each on 8 vCPUs (AMD EPYC, Intel Xeon).", "search by a learned potential (OrbMol-v2) plus a model of solvation, 5 runs (13 to 21 atoms): 117 to 337 s each on 16 vCPUs (AMD EPYC, Intel Xeon).", "relaxation of the lowest candidates by B3LYP-D4 in C-PCM water, in PySCF (21 atoms): 268 s on 8 vCPUs (AMD EPYC).", "vibrations by B3LYP-D4 in C-PCM water, in PySCF, 2 runs (16 to 21 atoms): 175 to 590 s each on 16 vCPUs (AMD EPYC).", "relaxation of the lowest candidates by B3LYP-D4 in C-PCM water, in PySCF, 9 runs (2 to 16 atoms): 12 to 262 s each on 4 vCPUs (AMD EPYC, Intel Xeon).", "vibrations by B3LYP-D4 in C-PCM water, in PySCF, 4 runs (2 to 13 atoms): 7 to 188 s each on 4 vCPUs (AMD EPYC).", "def2-TZVPD single points in PySCF, in four functionals in SMD water, and in ωB97M-V also in C-PCM and a vacuum, 6 runs (2 to 21 atoms): 11 to 274 s each on 4 vCPUs (AMD EPYC).", "search by a learned potential (OrbMol-v2) plus a model of solvation, 2 runs (2 to 7 atoms): 11 to 22 s each on 4 vCPUs (AMD EPYC)."]}